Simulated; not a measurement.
{"formula": "Sr2CeHfAs4", "space_group": "P2/m", "property": "band gap", "method": {"name": "HSE06, without phonons or spin–orbit coupling, but for the values that name the coupling", "program": "our DFT code", "known_error": "In our three tests on gaps that end in an empty f level, HSE06 without spin–orbit coupling lay 0 to 1.1 eV above the measured optical gap."}, "notes": ["The change that spin–orbit coupling makes to the gap is from HSE06 made self-consistent with it.", "The remaining notes are on the crystal's structure and ground state.", "r²SCAN leaves the 4f electron of trivalent Ce at the Fermi level, which can make an insulator a metal. A partly filled 4f shell has several states in r²SCAN, and a calculation can end in one that is up to 0.1 eV per atom above the lowest."], "caution": "The crystal's structure or ground state is in some doubt; see the notes after the results.", "structure": {"cell": {"a": 7.192, "b": 4.154, "c": 7.438, "beta": 108.63}, "sites": [["Sr", "1a", 0, 0, 0], ["Sr", "1e", 0.5, 0.5, 0], ["Ce", "1f", 0, 0.5, 0.5], ["Hf", "1g", 0.5, 0, 0.5], ["As", "2m", 0.253, 0, 0.7173], ["As", "2n", 0.2742, 0.5, 0.2873]], "relaxed_in": "r²SCAN+rVV10", "starting_structure": "a calculated one from the Alexandria database"}, "values": {"band_gap_eV": 0.39, "gap_type": "direct", "valence_top_at": "Γ", "conduction_bottom_at": "Γ", "least_direct_gap_eV": 0.39, "band_gap_with_spin_orbit_eV": 0.34, "least_direct_gap_with_spin_orbit_eV": 0.34}, "ground_state": {"method": "r²SCAN+rVV10", "program": "our DFT code", "energy_above_hull_meV_per_atom": 14, "band_gap_eV": 0.35, "band_gap_with_spin_orbit_eV": 0.31, "magnetic_order": "none"}, "repeats": [{"of": "relaxation and ground state", "report": ["VASP relaxed Sr₂CeHfAs₄ again in r²SCAN+rVV10, from our DFT code's structure but with its own starting spins, with VASP's own PAW files and energies of the elements. Our DFT code's values are in brackets.", "It has space group P2/m, with a = 7.188 Å (7.192 Å), b = 4.156 Å (4.154 Å), c = 7.435 Å (7.438 Å), β = 108.64° (108.63°), and no atom shifted by more than 0.004 Å within the cell.", "Formation energy: −1.415 eV per atom (−1.413).", "Volume: 26.31 Å³ per atom (26.32).", "Gap in HSE06: 0.38 eV (0.39).", "Gap in r²SCAN+rVV10: 0.35 eV (0.35).", "For the gap, VASP ran HSE06 on a coarse k-mesh. Its gap is corrected by the change in our DFT code's from that mesh to the ground state's, which is −0.02 eV."], "run_times": {"this_calculation": ["The learned potential PET-OMat, finite-difference Hessian to precondition DFT's relaxation (8 atoms): 11 s on 4 vCPUs (AMD EPYC).", "Our DFT code, HSE06 single point with band energies (8 atoms, 12 k-points, bands at 1 k-point): 35 s on 16 vCPUs (Intel Xeon)."]}}], "notes_on_the_results": {"notes": ["The remaining notes are on the crystal's structure and ground state.", "Its Ce comes out tetravalent, with no moment, which is doubtful in a compound without N, O, F or Cl: in our tests Ce was trivalent in all 30 such compounds that had a gap and a measured structure, though most of their formulas ask for that. So the real crystal, if it exists, may have moments on Ce, and then a narrower gap or none, whatever the method's usual error."]}, "run_times": {"this_property": ["Our DFT code, HSE06 single point with band energies (8 atoms, 80 k-points, bands at 6 k-points): 4.4 min on 16 vCPUs (Intel Xeon).", "Our DFT code, HSE06 single point (8 atoms, 16 k-points): 42 s on 16 vCPUs (Intel Xeon).", "Our DFT code, HSE06+SOC single point (8 atoms, 16 k-points): 4.3 min on 16 vCPUs (Intel Xeon).", "Together these used 2.5 vCPU-hours."]}}